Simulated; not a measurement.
{"material": "AlN with Be on 6.25% of the cation sites and compensating vacancies on 2.08% of the N sites, stress-free", "series": ["AlN with 3 X on cation sites and 1 anion vacancy, in a cell of 48 formula units, stress-free: the element X changes", "Wurtzites with 3 Be on cation sites and 1 anion vacancy, in a cell of 48 formula units, stress-free: the host changes", "AlN with 3n Be on cation sites and n anion vacancies, in a cell of 48 formula units, stress-free: the number n changes"], "method": "Plane-wave PAW DFT in our DFT code, with static nuclei, in a neutral periodic cell of 48 formula units, Al45Be3N47. Structures were searched with the learned potential PET-MAD, which also proposed the steps, and relaxed on r²SCAN+rVV10's forces at the k-point (¼, ¼, ¼). Values in r²SCAN, PBEsol and LDA are each relaxed again in that functional, on its own lattice, and HSE06's are single points on the r²SCAN+rVV10 structures. Energies, gaps and charges are taken on four k-points that include Γ, after a search for lower electronic states, which also tries spin in the main method, and in the others if the gap is narrow. A gap is between the last filled and the first empty level there, a defect's included. The smooth cutoff is centred at 570 eV, or 510 eV in HSE06. The cell's size and c/a are free, and it keeps its hexagonal or cubic shape. The cations are in one fixed quasi-random arrangement. Coordinations are Hoppe's effective ones, with their weighted bond lengths. PET-MAD tried each compensating vacancy or guest anion on each site in turn, separately in each stress-free phase. The layered structure is the wurtzite's own cell, relaxed with each column's mean buckling held at zero, so it needn't be a minimum. Rock salt and zinc blende have a quasi-random arrangement of their own. Two cells' levels are lined up by the mean electrostatic potential at their N atoms. There is no vibrational, surface or interface energy.", "known_errors": ["The checks against measurements give mean differences, for r²SCAN+rVV10 unless another method is named. Our marks were set beforehand. A value's is in brackets, and changes between compositions or stresses have to be within 50% of their size, with 80% going the right way.", "The lattice constant a, against AlScN and GaScN films: 0.8% off on 13 values (mark 1%); the changes are 31% off; 9 of 9 go the right way. This met our marks.", "The ratio c/a, against AlScN, AlBN, GaScN and ZnMgO films: 0.9% off on 20 values (mark 1.5%); the changes are 33% off; 12 of 12 go the right way. This met our marks.", "The HSE06 gap, against AlScN, AlBN, AlYN and ZnMgO films: 12% off on 13 values (mark 10%); the changes are 39% off; 7 of 8 go the right way. This missed our marks.", "The dopant's share past which rock salt is lower than wurtzite, against where it first appears in films: 33% off on 4 values (mark 25%). This missed our marks. It's 49% against 35 to 40% in AlScN, 37% against 58% in ZnMgO, and 19% against 30% in AlCrN.", "Other dopants weren't checked, nor the effects of vacancies or strain.", "VASP's r²SCAN+rVV10 differs by 1% on 7 energies (of 339 meV per formula unit on average).", "In undoped crystals, on 33 energies (of 350 meV per formula unit on average), the differences from the RPA are 3% for r²SCAN+rVV10, 5% for r²SCAN, 9% for PBEsol, 6% for LDA and 4% for HSE06.", "A doped cell's stress-free phases are searched twice, the second time harder. So a lower form may remain.", "Another quasi-random arrangement of the dopants changed 36 energies between phases by 5% on average, and 27 meV per formula unit at most."], "energy_over_the_wurtzite_phase_meV_per_formula_unit": {"layered hexagonal (held flat)": {"r²SCAN+rVV10": 182.8, "r²SCAN": 192.8, "PBEsol": 154.2, "LDA": 150.9, "HSE06": 183.3, "methods_agree_on_the_sign": "yes"}, "rock salt": {"r²SCAN+rVV10": 280.5, "r²SCAN": 320.3, "PBEsol": 191.9, "LDA": 177.9, "HSE06": 272.6, "methods_agree_on_the_sign": "yes"}, "zinc blende": {"r²SCAN+rVV10": 27.6, "r²SCAN": 28.1, "PBEsol": 25.8, "LDA": 26.1, "HSE06": 32.0, "methods_agree_on_the_sign": "yes"}}, "lowest_of_these": {"r²SCAN+rVV10": "wurtzite", "r²SCAN": "wurtzite", "PBEsol": "wurtzite", "LDA": "wurtzite", "HSE06": "wurtzite"}, "changes": {"from": "AlN, stress-free", "the layered hexagonal (held flat) phase's energy over the wurtzite phase's, in meV per formula unit": {"r²SCAN+rVV10": -34.6, "r²SCAN": -34.6, "PBEsol": -30.5, "LDA": -30.3, "HSE06": -32.6, "methods_agree_on_the_sign": "yes"}, "the rock salt phase's energy over the wurtzite phase's, in meV per formula unit": {"r²SCAN+rVV10": -20.4, "r²SCAN": -21.9, "PBEsol": -16.8, "LDA": -16.1, "HSE06": -17.8, "methods_agree_on_the_sign": "yes"}, "the zinc blende phase's energy over the wurtzite phase's, in meV per formula unit": {"r²SCAN+rVV10": -20.3, "r²SCAN": -20.2, "PBEsol": -18.7, "LDA": -19.0, "HSE06": -20.3, "methods_agree_on_the_sign": "yes"}, "the wurtzite phase's gap, in eV": {"r²SCAN+rVV10": -2.67, "r²SCAN": -2.57, "PBEsol": -2.24, "LDA": -2.55, "HSE06": -2.61, "methods_agree_on_the_sign": "yes"}, "the wurtzite phase's last filled and first empty levels, in eV": {"HSE06": [0.22, -2.39]}}, "phases": {"wurtzite": {"search": "PET-MAD relaxed 91 starts, of which 91 kept this phase, and r²SCAN+rVV10 refined 12.", "r²SCAN+rVV10": {"a_A": 3.1, "c_A": 4.95, "c_over_a": 1.597, "mean_u": 0.3843, "least_and_most_buckling_of_a_column_A": [0.08, 0.69], "volume_per_cation_site_A3": 20.6, "by_element": {"Al": {"coordination": 3.9, "bond_A": 1.883, "bader_charge_e": 2.5}, "Be": {"coordination": 3.5, "bond_A": 1.773, "bader_charge_e": 1.73}, "N": {"coordination": 4.0, "bond_A": 1.876, "bader_charge_e": -2.5}}}, "r²SCAN": {"a_A": 3.104, "c_A": 4.957}, "PBEsol": {"a_A": 3.109, "c_A": 4.96}, "LDA": {"a_A": 3.085, "c_A": 4.92}, "gap_eV": {"r²SCAN+rVV10": 2.22, "r²SCAN": 2.33, "PBEsol": 1.87, "LDA": 1.87, "HSE06": 3.02}, "lowest_sites_found": [{"what": "anion vacancy", "bonded_sites": ["Al", "Al", "Al", "Be"], "nearest_dopant_A": 1.9}]}, "layered hexagonal (held flat)": {"r²SCAN+rVV10": {"a_A": 3.277, "c_A": 4.137, "c_over_a": 1.262, "mean_u": 0.5, "least_and_most_buckling_of_a_column_A": [0.0, 0.0], "volume_per_cation_site_A3": 19.24, "by_element": {"Al": {"coordination": 4.6, "bond_A": 1.936, "bader_charge_e": 2.52}, "Be": {"coordination": 3.3, "bond_A": 1.797, "bader_charge_e": 1.74}, "N": {"coordination": 4.6, "bond_A": 1.928, "bader_charge_e": -2.53}}}, "r²SCAN": {"a_A": 3.28, "c_A": 4.143}, "PBEsol": {"a_A": 3.288, "c_A": 4.144}, "LDA": {"a_A": 3.263, "c_A": 4.104}, "gap_eV": {"r²SCAN+rVV10": 1.78, "r²SCAN": 1.85, "PBEsol": 1.38, "LDA": 1.43, "HSE06": 2.5}, "last_filled_and_first_empty_levels'_shifts_from_the_wurtzite_phase_eV": {"HSE06": [1.02, 0.5]}}, "rock salt": {"search": "PET-MAD relaxed 91 starts, of which 91 kept this phase, and r²SCAN+rVV10 refined 9.", "r²SCAN+rVV10": {"a_A": 4.029, "volume_per_cation_site_A3": 16.35, "by_element": {"Al": {"coordination": 5.9, "bond_A": 2.01, "bader_charge_e": 2.54}, "Be": {"coordination": 3.6, "bond_A": 1.838, "bader_charge_e": 1.74}, "N": {"coordination": 5.8, "bond_A": 2.002, "bader_charge_e": -2.54}}}, "r²SCAN": {"a_A": 4.034}, "PBEsol": {"a_A": 4.038}, "LDA": {"a_A": 4.004}, "gap_eV": {"r²SCAN+rVV10": 1.8, "r²SCAN": 1.87, "PBEsol": 1.34, "LDA": 1.38, "HSE06": 2.45}, "last_filled_and_first_empty_levels'_shifts_from_the_wurtzite_phase_eV": {"HSE06": [0.66, 0.08]}, "lowest_sites_found": [{"what": "anion vacancy", "bonded_sites": ["Al", "Al", "Al", "Al", "Be", "Be"], "nearest_dopant_A": 2.0}]}, "zinc blende": {"search": "PET-MAD relaxed 91 starts, of which 91 kept this phase, and r²SCAN+rVV10 refined 2.", "r²SCAN+rVV10": {"a_A": 4.354, "volume_per_cation_site_A3": 20.64, "by_element": {"Al": {"coordination": 3.9, "bond_A": 1.885, "bader_charge_e": 2.49}, "Be": {"coordination": 3.3, "bond_A": 1.74, "bader_charge_e": 1.72}, "N": {"coordination": 3.9, "bond_A": 1.875, "bader_charge_e": -2.49}}}, "r²SCAN": {"a_A": 4.359}, "PBEsol": {"a_A": 4.365}, "LDA": {"a_A": 4.331}, "gap_eV": {"r²SCAN+rVV10": 2.11, "r²SCAN": 2.2, "PBEsol": 1.73, "LDA": 1.73, "HSE06": 2.88}, "last_filled_and_first_empty_levels'_shifts_from_the_wurtzite_phase_eV": {"HSE06": [-0.07, -0.21]}, "lowest_sites_found": [{"what": "anion vacancy", "bonded_sites": ["Al", "Al", "Be", "Be"], "nearest_dopant_A": 1.9}]}}, "r²SCAN+rVV10_structure_of_the_wurtzite_phase": {"cell_A": [[9.301, 0.0, 0.0], [0.0, 10.74, 0.0], [0.0, 0.0, 9.9]], "fractional_positions": {"Al": "0.0008 0.9978 0.0013; 0.1674 0.2484 0.0011; 0.0013 0.1639 0.2515; 0.1683 0.4154 0.2525; 0.0041 0.9993 0.4986; 0.1693 0.2468 0.4993; 0.0031 0.1623 0.7498; 0.1724 0.4159 0.7490; 0.0036 0.5023 0.0034; 0.1677 0.7510 0.0020; 0.9979 0.6682 0.2520; 0.1696 0.9163 0.2552; 0.0009 0.5013 0.4984; 0.1700 0.7530 0.4999; 0.0016 0.6688 0.7519; 0.1705 0.9164 0.7464; 0.3331 0.9992 0.9993; 0.4986 0.2480 0.9977; 0.3333 0.1618 0.2556; 0.4917 0.4111 0.2439; 0.4974 0.2508 0.5035; 0.3326 0.1648 0.7458; 0.3332 0.5002 0.9979; 0.4984 0.7507 0.0073; 0.3369 0.6660 0.2515; 0.4985 0.9159 0.2554; 0.3378 0.4989 0.5042; 0.4990 0.7538 0.4954; 0.3359 0.6637 0.7517; 0.4949 0.9220 0.7458; 0.6652 0.9984 0.0013; 0.8320 0.2450 0.0029; 0.6646 0.1654 0.2517; 0.8401 0.4130 0.2446; 0.6621 0.0009 0.4996; 0.8322 0.2509 0.4983; 0.6621 0.1697 0.7510; 0.8660 0.4000 0.7651; 0.6621 0.4998 0.0079; 0.8341 0.7497 0.0075; 0.8316 0.9151 0.2519; 0.6650 0.5063 0.4195; 0.8321 0.7510 0.4958; 0.6653 0.7007 0.7627; 0.8345 0.9213 0.7498", "Be": "0.3339 0.0006 0.5027; 0.4613 0.3958 0.7694; 0.6660 0.6827 0.2514", "N": "0.0003 0.9979 0.1921; 0.1671 0.2488 0.1924; 0.9991 0.1675 0.4421; 0.1682 0.4166 0.4441; 0.0011 0.9988 0.6907; 0.1645 0.2505 0.6914; 0.9992 0.1659 0.9409; 0.1653 0.4158 0.9399; 0.0026 0.5000 0.1920; 0.1674 0.7490 0.1929; 0.0008 0.6676 0.4433; 0.1720 0.9189 0.4444; 0.0005 0.5010 0.6917; 0.1688 0.7474 0.6922; 0.9996 0.6670 0.9427; 0.1665 0.9160 0.9393; 0.3336 0.9983 0.1890; 0.4982 0.2464 0.1885; 0.3344 0.1630 0.4451; 0.4986 0.4156 0.4359; 0.3320 0.0013 0.6862; 0.4983 0.2585 0.6960; 0.3322 0.1658 0.9386; 0.5003 0.4161 0.9373; 0.3313 0.4993 0.1883; 0.5051 0.7486 0.1952; 0.3342 0.6644 0.4431; 0.4944 0.9206 0.4449; 0.3424 0.4952 0.6965; 0.4989 0.7510 0.6894; 0.3341 0.6669 0.9425; 0.5003 0.9149 0.9388; 0.6659 0.9998 0.1922; 0.8338 0.2472 0.1916; 0.6656 0.1690 0.4430; 0.8348 0.4177 0.4387; 0.6663 0.0023 0.6922; 0.8332 0.2495 0.6914; 0.6665 0.1655 0.9414; 0.8318 0.4171 0.9456; 0.6661 0.4993 0.2056; 0.8283 0.7480 0.1952; 0.6659 0.6732 0.4361; 0.8329 0.9188 0.4431; 0.8341 0.7506 0.6903; 0.6666 0.6643 0.9420; 0.8325 0.9149 0.9412"}}, "run_times": ["one phase's search with PET-MAD, and its r²SCAN+rVV10 relaxations in our DFT code, 6 runs (95 atoms): 118 to 1,087 s each on 8 vCPUs (AMD EPYC, Intel Xeon).", "one route's r²SCAN+rVV10 relaxations and elastic bands in our DFT code, with starts and steps from PET-MAD (95 atoms): 518 s on 8 vCPUs (AMD EPYC).", "r²SCAN+rVV10 single points in our DFT code, with a search for lower electronic states and Bader charges (95 atoms): 804 s on 8 vCPUs (Intel Xeon).", "the phases, bands and saddle relaxed again in r²SCAN, in our DFT code, with steps from PET-MAD (95 atoms): 339 s on 8 vCPUs (Intel Xeon).", "r²SCAN single points in our DFT code, with a search for lower electronic states (95 atoms): 153 s on 8 vCPUs (Intel Xeon).", "the phases, bands and saddle relaxed again in PBEsol, in our DFT code, with steps from PET-MAD (95 atoms): 584 s on 8 vCPUs (Intel Xeon).", "PBEsol single points in our DFT code, with a search for lower electronic states (95 atoms): 63 s on 8 vCPUs (Intel Xeon).", "the phases, bands and saddle relaxed again in LDA, in our DFT code, with steps from PET-MAD (95 atoms): 281 s on 8 vCPUs (Intel Xeon).", "LDA single points in our DFT code, with a search for lower electronic states (95 atoms): 97 s on 8 vCPUs (Intel Xeon).", "HSE06 single points in our DFT code, with a search for lower electronic states (95 atoms): 27 s on one H100."]}